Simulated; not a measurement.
{"material": "amorphous Al₄₉Si₃₂P₁₉ oxide", "family": "silicate glasses and oxynitrides", "design": {"base": "Al", "second": "P", "second_percent": 19, "third": "Si", "third_percent": 32, "fourth": null, "fourth_percent": 0, "nitrogen": 0}, "nominal_atomic_percent": {"Al": 17.19, "O": 64.91, "P": 6.67, "Si": 11.23}, "method": "One cell of this glass, which learned potentials quenched from the melt and DFT then relaxed. One cell's values scatter about the glass's. Springs kept the hot anions from pairing. So fast a quench leaves more disorder than a real glass has, and the composition may really crystallise or unmix. VASP then calculated the cells in r²SCAN+rVV10 at one k-point, without spin. A cell counts as relaxed if no force is over 0.15 eV/Å. A learned potential proposes how the ions follow a strain or a field, and directions in which it slides are pinned. That can leave one cell's modulus a fifth too high. The moduli are Voigt's averages, an upper bound. Neighbours are counted within 1.32 times the cation's usual distance to its three nearest anions, and their means are over the cations. The mean bond length averages each kind of bond's median. The formation energy is from the elements' crystals and molecules, whose runs had their own cutoff and k-meshes, with no correction. The electrons' responses are plain r²SCAN's. The spectrum is of independent electrons on a finer mesh, with the empty bands raised by HSE06's shift. Tauc's line is fitted where α is 30,000 to 200,000 per cm, and no gap is given where it ends well below the cells' lowest transitions. The index is at 633 nm, from ε∞ in a finite field, with that spectrum's dispersion.", "check_against_measurements": {"summary": "Against measurements on dense films and bulk glasses of oxides and oxynitrides, this method's mean error, and its root-mean-square error in a change, were: density 1% low and 5% (45 cases); Young's modulus 18% low and 21% (29 cases); index 1% high and 3% (34 cases); dielectric constant κ 3% low and 37% (76 cases); Tauc gap 13% low and 23% (31 cases, and 1 with no value). Over amorphous materials of all sorts, they were 1% high and 2% for 50 bond lengths, and 1% high and 13% for 53 coordination numbers. No formation energy or thermal conductivity was compared.", "properties": {"density": {"bar": "met", "least_change_taken_as_resolved": "12%"}, "Young's modulus": {"bar": "missed, with an error in a change of 21% (23% among films), against a bar of 11% and 64% for predicting no change", "least_change_taken_as_resolved": "26%"}, "refractive index": {"bar": "missed, with an error in a change of 4.1% among films, against a bar of 3.5% and 19% for predicting no change", "least_change_taken_as_resolved": "7%"}, "dielectric constant κ": {"bar": "missed, with an error in a change of 37% (45% among films), against a bar of 15% and 90% for predicting no change", "least_change_taken_as_resolved": "57%"}, "Tauc gap": {"bar": "missed, with an error in a change of 23%, against a bar of 9% and 39% for predicting no change", "least_change_taken_as_resolved": "26%"}, "mean bond length": {"bar": "missed, with an error in a change of 2.7% among films, against a bar of 2% and 22% for predicting no change", "least_change_taken_as_resolved": "4%"}, "mean coordination number": {"bar": "missed, with an error in a change of 13% (15% among films), against a bar of 10% and 69% for predicting no change", "least_change_taken_as_resolved": "17%"}}}, "atoms_in_the_cell": {"Al": 18, "O": 66, "P": 6, "Si": 12}, "density_g_per_cm3": 2.504, "youngs_modulus_gpa": 89.869, "mean_coordination": 4.111, "mean_bond_length_angstrom": 1.679, "formation_energy_ev_per_atom": -2.958, "static_dielectric_constant": 5.176, "refractive_index": 1.526, "tauc_gap_ev": 6.754, "bulk_modulus_gpa": 62.486, "shear_modulus_gpa": 35.654, "electronic_dielectric_constant": 2.3, "hse06_gap_between_levels_at_gamma_ev": 5.97, "failures": [], "structure_from_the_learned_potential": {"cubic_cell_side_angstrom": 11.106, "positions_angstrom": {"Al": [[1.618, 10.155, 4.373], [7.422, 5.112, 0.834], [8.978, 9.704, 0.184], [9.055, 1.424, 9.933], [8.499, 7.256, 4.774], [9.968, 4.436, 2.323], [6.545, 0.319, 10.43], [5.391, 3.964, 9.865], [1.016, 5.414, 9.601], [4.066, 4.092, 4.69], [8.479, 5.616, 6.686], [1.645, 8.476, 9.724], [3.431, 4.9, 0.199], [10.763, 5.118, 5.422], [1.048, 0.542, 10.747], [2.562, 8.695, 7.126], [10.891, 10.126, 8.897], [8.912, 10.906, 3.361]], "O": [[9.728, 7.573, 3.434], [8.165, 5.056, 8.336], [5.745, 4.126, 4.051], [5.484, 0.79, 7.431], [1.706, 5.026, 0.069], [4.958, 7.617, 5.789], [3.955, 3.313, 10.761], [5.75, 10.229, 9.471], [10.71, 0.805, 9.662], [1.799, 6.771, 2.043], [5.591, 7.248, 8.316], [3.822, 7.637, 3.373], [3.405, 2.5, 4.477], [6.816, 6.644, 1.456], [10.044, 1.09, 3.198], [5.301, 1.137, 0.166], [8.145, 2.923, 4.391], [6.354, 9.455, 7.049], [3.226, 7.843, 9.477], [7.219, 10.887, 3.17], [2.204, 5.047, 8.397], [5.314, 7.831, 10.948], [5.725, 3.237, 8.368], [6.488, 3.982, 0.032], [8.082, 4.499, 2.394], [9.82, 6.553, 5.901], [9.981, 1.543, 5.899], [1.202, 4.987, 6.154], [8.26, 0.249, 0.028], [10.619, 4.562, 3.855], [5.056, 9.748, 4.253], [7.353, 8.407, 4.12], [7.607, 8.65, 0.229], [10.03, 10.644, 7.396], [2.592, 6.941, 6.863], [2.697, 9.05, 5.3], [2.625, 1.159, 10.652], [3.691, 4.692, 6.385], [7.533, 7.168, 6.557], [7.406, 1.296, 9.135], [9.115, 3.171, 9.82], [10.965, 8.037, 1.257], [4.095, 5.709, 1.533], [2.562, 0.138, 3.491], [0.482, 9.247, 3.393], [7.621, 2.291, 6.797], [9.491, 9.713, 2.071], [8.64, 5.473, 10.714], [0.815, 7.056, 10.374], [10.526, 5.034, 9.084], [9.522, 4.071, 6.342], [9.744, 9.294, 9.85], [7.824, 5.519, 4.808], [1.147, 2.268, 3.047], [9.349, 10.39, 5.002], [10.58, 5.57, 1.22], [3.498, 2.037, 1.887], [4.486, 5.563, 9.931], [3.822, 9.782, 7.623], [1.145, 9.992, 10.312], [1.086, 8.969, 8.077], [0.376, 0.696, 1.243], [0.641, 10.922, 5.614], [10.335, 2.885, 1.537], [3.017, 5.192, 3.86], [5.886, 8.93, 1.965]], "P": [[9.092, 4.671, 9.506], [10.496, 8.562, 2.598], [6.427, 7.985, 0.884], [10.279, 0.006, 5.989], [11.043, 1.746, 2.251], [2.455, 5.419, 6.908]], "Si": [[5.291, 10.349, 7.929], [6.128, 7.872, 6.908], [6.433, 9.517, 3.437], [8.824, 2.693, 5.836], [3.858, 1.795, 0.331], [4.151, 8.48, 4.681], [7.321, 4.261, 3.897], [4.654, 7.163, 9.609], [3.191, 6.279, 2.732], [0.69, 6.518, 0.895], [2.736, 1.714, 3.279], [6.508, 1.94, 7.896]]}}, "structure_relaxed_by_dft": {"cubic_cell_side_angstrom": 11.104, "positions_angstrom": {"Al": [[1.616, 10.144, 4.361], [7.435, 5.109, 0.84], [8.986, 9.712, 0.191], [9.05, 1.421, 9.929], [8.498, 7.258, 4.773], [9.967, 4.435, 2.341], [6.548, 0.31, 10.435], [5.397, 3.963, 9.872], [1.022, 5.405, 9.602], [4.054, 4.096, 4.683], [8.478, 5.626, 6.686], [1.649, 8.47, 9.724], [3.43, 4.902, 0.194], [10.764, 5.118, 5.427], [1.04, 0.541, 10.733], [2.552, 8.696, 7.111], [10.885, 10.113, 8.886], [8.896, 10.909, 3.355]], "O": [[9.725, 7.574, 3.431], [8.177, 5.065, 8.336], [5.733, 4.136, 4.053], [5.476, 0.789, 7.431], [1.704, 5.015, 0.07], [4.96, 7.619, 5.79], [3.965, 3.317, 10.767], [5.743, 10.226, 9.475], [10.705, 0.806, 9.647], [1.803, 6.794, 2.028], [5.592, 7.251, 8.32], [3.817, 7.636, 3.376], [3.385, 2.507, 4.48], [6.839, 6.642, 1.457], [10.039, 1.085, 3.187], [5.299, 1.136, 0.157], [8.131, 2.916, 4.395], [6.355, 9.459, 7.052], [3.232, 7.841, 9.513], [7.206, 10.885, 3.146], [2.205, 5.049, 8.392], [5.345, 7.819, 10.948], [5.729, 3.236, 8.376], [6.504, 3.981, 0.031], [8.088, 4.497, 2.399], [9.822, 6.557, 5.897], [9.976, 1.538, 5.902], [1.207, 5.017, 6.152], [8.263, 0.256, 0.035], [10.619, 4.532, 3.872], [5.052, 9.751, 4.259], [7.358, 8.408, 4.115], [7.613, 8.669, 0.261], [10.044, 10.633, 7.381], [2.612, 6.945, 6.878], [2.689, 9.046, 5.296], [2.611, 1.177, 10.653], [3.688, 4.701, 6.375], [7.527, 7.165, 6.546], [7.405, 1.282, 9.135], [9.098, 3.164, 9.797], [10.949, 8.035, 1.254], [4.097, 5.718, 1.524], [2.561, 0.131, 3.481], [0.485, 9.235, 3.381], [7.619, 2.289, 6.8], [9.492, 9.716, 2.074], [8.649, 5.461, 10.713], [0.814, 7.05, 10.371], [10.533, 5.017, 9.092], [9.523, 4.073, 6.343], [9.735, 9.299, 9.849], [7.829, 5.515, 4.809], [1.143, 2.252, 3.03], [9.334, 10.399, 4.996], [10.576, 5.569, 1.237], [3.504, 2.042, 1.891], [4.497, 5.558, 9.937], [3.817, 9.769, 7.62], [1.146, 9.99, 10.304], [1.084, 8.954, 8.074], [0.355, 0.7, 1.223], [0.627, 10.921, 5.582], [10.329, 2.891, 1.541], [3.005, 5.192, 3.846], [5.869, 8.905, 1.975]], "P": [[9.097, 4.664, 9.502], [10.488, 8.563, 2.595], [6.439, 7.982, 0.894], [10.274, 0.004, 5.977], [11.034, 1.742, 2.24], [2.459, 5.427, 6.909]], "Si": [[5.285, 10.346, 7.931], [6.129, 7.873, 6.91], [6.427, 9.514, 3.438], [8.823, 2.694, 5.838], [3.856, 1.799, 0.333], [4.15, 8.481, 4.684], [7.315, 4.26, 3.897], [4.662, 7.16, 9.617], [3.19, 6.285, 2.723], [0.68, 6.524, 0.897], [2.734, 1.71, 3.277], [6.508, 1.935, 7.899]]}}, "run_times": ["melt and quench on the learned potential PET-MAD-S 1.6 (with VASP's single points, to correct its pressure), 6 runs (100 to 102 atoms): 4,666 to 7,770 s each on 4 vCPUs (AMD EPYC).", "r²SCAN+rVV10 relaxation in VASP, 6 runs (100 to 102 atoms): 278 to 462 s each on 16 vCPUs (AMD EPYC, Intel Xeon).", "r²SCAN response to a field in VASP, 4 runs (100 to 102 atoms): 704 to 1,426 s each on 16 vCPUs (AMD EPYC, Intel Xeon).", "r²SCAN response to a field in VASP (again, by damped steps, as the Born charges had missed their sum rule), 3 runs (100 atoms): 2,032 to 2,196 s each on 16 vCPUs (AMD EPYC).", "r²SCAN+rVV10 force constants in VASP, 4 runs (100 to 102 atoms): 423 to 624 s each on 16 vCPUs (AMD EPYC, Intel Xeon).", "r²SCAN+rVV10 elastic constants in VASP, 6 runs (100 to 102 atoms): 629 to 1,201 s each on 16 vCPUs (AMD EPYC, Intel Xeon).", "HSE06 levels in VASP, 4 runs (100 to 102 atoms): 85 to 189 s each on 16 vCPUs (AMD EPYC).", "r²SCAN optical spectrum in VASP, 4 runs (100 to 102 atoms): 405 to 799 s each on 16 vCPUs (AMD EPYC, Intel Xeon)."]}